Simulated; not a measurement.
{"formula": "Tl2PbCrCl6", "space_group": "P-1", "property": "effective masses", "method": {"name": "r²SCAN+U+rVV10 without spin–orbit coupling or phonons, as the bare bands' conductivity masses, averaged over each edge's carriers at 300 K", "program": "The DFT code and BoltzTraP2 26.3.1"}, "notes": ["A carrier's mass is the harmonic mean over directions.", "The distance to the next band is the least at one k-point, among the states within 0.1 eV of the edge.", "Spin–orbit coupling on its heavy atoms can change the masses markedly.", "The moments are held in their order, which a real crystal may have lost at 300 K. Another order, even of nearly the same energy, can halve or double a heavy mass.", "Values are capped at 50 mₑ. A heavier mass is only rough, and the interpolation's noise can make it far too light.", "These masses can depend strongly on the U, and with the same U two codes differed by a quarter in one of our tests. Real carriers in such a crystal may hop as small polarons, which are left out.", "The remaining notes are on the crystal's structure and ground state.", "In our tests on five chlorides and bromides, the gap in r²SCAN with a U was up to 1.5 eV too narrow.", "r²SCAN+U+rVV10 can choose the wrong magnetic order, or give one to a crystal that really has none."], "caution": "Some of these results are doubtful; see the notes after them.", "values": {"electron_mass_mₑ": 6.1, "electron_masses_by_direction_mₑ": {"along a": 2.5, "at 6° from b": 12, "at 6° from the normal to the ab plane": "over 50"}, "electron_density_of_states_mass_mₑ": 5.5, "effective_density_of_conduction_states_at_300_K_per_cm3": 3.3e+20, "distance_to_the_next_conduction_band_of_its_spin_eV": 0.87, "hole_mass_mₑ": 4.1, "hole_masses_by_direction_mₑ": {"at 24° from [11−1]": 2.1, "at 5° from a": 4.5, "at 16° from [1−1−1]": 48}, "hole_density_of_states_mass_mₑ": 3.9, "effective_density_of_valence_states_at_300_K_per_cm3": 1.9e+20, "distance_to_the_next_valence_band_of_its_spin_eV": 1.0}, "structure": {"cell": {"a": 7.145, "b": 7.08, "c": 7.422, "alpha": 62.77, "beta": 60.94, "gamma": 89.56}, "sites": [["Tl", "2i", 0.2355, 0.7337, 0.5004], ["Pb", "1a", 0, 0, 0], ["Cr", "1e", 0.5, 0.5, 0], ["Cl", "2i", 0.2098, 0.3533, 0.9843], ["Cl", "2i", 0.2171, 0.2817, 0.4922], ["Cl", "2i", 0.3655, 0.8185, 0.9626]], "relaxed_in": "r²SCAN+U+rVV10 (U = 1 eV on Cr)", "starting_structure": "a calculated one from the Alexandria database"}, "ground_state": {"method": "r²SCAN+U+rVV10", "program": "dft", "energy_above_hull_meV_per_atom": 47, "magnetic_order": "antiferromagnetic"}, "notes_on_the_results": {"notes": ["Electrons: 2.55 mₑ along a, 11.6 at 6° from b and 84 at 6° from the normal to the ab plane, with a harmonic mean of 6.12. Their density-of-states mass, with all bands and valleys, is 5.52 mₑ. At the edge's own wavevector, the next band of its spin lies 1.05 eV higher. Among the states within 0.1 eV of the edge, that vertical distance falls to about 0.87 eV.", "The gap of these bands, 1.34 eV, is well under HSE06's, 2.76, but HSE06 can overstate the gaps of such compounds, so either may be the nearer.", "The magnetic cell is twice as large as the crystal's primitive cell. That folds the bands, so the next band can be the same one, brought from another wavevector."], "on_the_method": {"known_error": "We have no test on magnets or on bands as narrow as its electrons' and holes', whose masses depend strongly on the functional and the U, and whose real carriers often hop as small polarons."}}, "run_times": {"this_property": ["r²SCAN+U+rVV10 single point with band energies, 5 runs (20 atoms, 90 k-points, spin-polarised): from 74 s (bands at 56 k-points) to 4.9 min (bands at 296 k-points) on 16 vCPUs (Intel Xeon), summing to 12 min.", "BoltzTraP2, band interpolation and Boltzmann transport (20 atoms, 4 bands, 393 irreducible k-points): 4 s on 4 vCPUs (Intel Xeon).", "Together these used 3.3 vCPU-hours."]}}